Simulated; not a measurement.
{"formula": "C9H18ClNO2", "space_group": "P2_1", "property": "band gap", "method": {"name": "HSE06, without phonons or spin–orbit coupling, but for the values that name the coupling", "program": "dft", "known_error": "In our tests on crystals of molecules or rare-gas atoms, HSE06's gap was 2 to 4.6 eV narrower than our G₀W₀'s and 3.8 narrower than one measured band gap, though 0.3 above one edge of absorption."}, "notes": ["HSE06's band edges were sought on its k-mesh, at points where the ground state's bands lie at or near their edges, and where its own levels pointed to a narrower gap. So a place that symmetry doesn't fix is usually taken from those bands, and is only rough.", "Coordinates of k are in the reciprocal axes of the conventional cell."], "structure": {"cell": {"a": 5.361, "b": 8.876, "c": 11.067, "beta": 102.89}, "sites": [["C", "2a", 0.036, 0, 0.0618], ["C", "2a", 0.0438, 0.9453, 0.9324], ["C", "2a", 0.1103, 0.0725, 0.8527], ["C", "2a", 0.1228, 0.0292, 0.7165], ["C", "2a", 0.1263, 0.8611, 0.6987], ["C", "2a", 0.3561, 0.1153, 0.6912], ["C", "2a", 0.3682, 0.1491, 0.905], ["C", "2a", 0.3774, 0.6446, 0.7006], ["C", "2a", 0.4219, 0.2331, 0.7936], ["H", "2a", 0.0265, 0.4119, 0.8829], ["H", "2a", 0.0383, 0.659, 0.1556], ["H", "2a", 0.0517, 0.5686, 0.3465], ["H", "2a", 0.0937, 0.5958, 0.9421], ["H", "2a", 0.1401, 0.3955, 0.1135], ["H", "2a", 0.1405, 0.254, 0.5551], ["H", "2a", 0.1865, 0.8552, 0.9392], ["H", "2a", 0.2241, 0.0369, 0.1126], ["H", "2a", 0.2598, 0.1013, 0.498], ["H", "2a", 0.2887, 0.3276, 0.77], ["H", "2a", 0.296, 0.5803, 0.7664], ["H", "2a", 0.2696, 0.6192, 0.6071], ["H", "2a", 0.3633, 0.2228, 0.9835], ["H", "2a", 0.4536, 0.2485, 0.5536], ["H", "2a", 0.3846, 0.777, 0.1952], ["H", "2a", 0.4207, 0.1208, 0.2902], ["H", "2a", 0.5155, 0.0377, 0.6947], ["H", "2a", 0.5149, 0.063, 0.9368], ["O", "2a", 0.0665, 0.2858, 0.3309], ["O", "2a", 0.362, 0.8033, 0.7246], ["N", "2a", 0.299, 0.1841, 0.5657], ["Cl", "2a", 0.195, 0.8761, 0.4148]], "relaxed_in": "r²SCAN+rVV10", "starting_structure": "a measured one from the Crystallography Open Database"}, "values": {"band_gap_eV": 6.66, "gap_type": "indirect, but nearly direct", "valence_top_at": "zone-boundary point k = (0.5, 0, −0.5)", "conduction_bottom_at": "near k = (0.27, 0, −0.51)", "least_direct_gap_eV": 6.67, "least_direct_gap_at": "zone-boundary point k = (0.5, 0, −0.5)", "band_gap_with_spin_orbit_eV": 6.65}, "ground_state": {"method": "r²SCAN+rVV10", "program": "dft", "energy_above_hull_meV_per_atom": 107, "band_gap_eV": 5.53, "magnetic_order": "none"}, "notes_on_the_results": {"notes": ["At their nearest, the two edges' k-points lie 0.28 Å⁻¹ apart.", "The gap with spin–orbit coupling is HSE06's, less the 0.01 eV that the coupling takes from the gap in r²SCAN on this structure.", "The remaining notes are on the crystal's structure and ground state.", "Its volume ends 5% smaller than in the measured structure from which it began. The calculation leaves out thermal and zero-point expansion."]}, "run_times": {"this_property": ["HSE06 single point with band energies (62 atoms, 16 k-points, bands at 6 k-points): 36 s on 16 vCPUs (AMD EPYC).", "r²SCAN single point, 2 runs (62 atoms): 7 s (20 k-points) and 21 s (84 k-points) on 16 vCPUs.", "r²SCAN single point with band energies, 3 runs (62 atoms, 20 k-points): from 16 s (bands at 20 k-points) to 24 s (bands at 76 k-points) on 16 vCPUs (AMD EPYC), summing to 62 s.", "r²SCAN+SOC single point with band energies (62 atoms, 20 k-points, with a search for the band edges over many further k-points): 94 s on 16 vCPUs (AMD EPYC).", "Together these used 59 vCPU-minutes.", "Of these, the runs added for a study of the band edges with spin–orbit coupling (methods run: r²SCAN, r²SCAN+SOC) used 49 vCPU-minutes.", "A calculation may also rest on runs that weren't added for it."]}}